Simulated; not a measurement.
{"formula": "TbMg3", "space_group": "Fm-3m", "property": "relaxed structure and formation energy", "method": {"name": "r²SCAN", "program": "our DFT code", "known_error": "On compounds of trivalent lanthanides with 4f in the core in our tests, it missed measured volumes by 1.5% and five formation enthalpies by 0.1 eV per atom on average. Its competing phases and elements may have used one too. Put on one zero, their energies agreed within 0.13 meV per atom in nine of ten, but about one magnetic run in fifty ended in another state."}, "notes": ["A learned potential took the relaxation's first steps, and DFT finished it. No distortion of lower symmetry was looked for, except any that an order of spins or orbitals brings, so the crystal may be unstable against one.", "The hull is built from a list of measured and predicted phases of these elements, in the same method. Most of those were relaxed by a learned potential and then loosely by DFT, which in a few left the potential's cell as it was.", "The states at the Fermi level are averaged over about 0.1 eV.", "A label such as Mg1 counts that element's sites, in the structure's order.", "Tb is calculated as trivalent, with its 4f electrons held in the core, so their moment and levels are left out. Its PAW file is pslibrary's, regenerated with an added f projector that was set by agreement with VASP."], "structure": {"cell": {"a": 7.304}, "sites": [["Tb", "4a", 0, 0, 0], ["Mg", "4b", 0.5, 0.5, 0.5], ["Mg", "8c", 0.25, 0.25, 0.25]], "relaxed_in": "r²SCAN", "before_relaxation": {"source": "a measured one from the Crystallography Open Database", "space_group": "Fm-3m", "cell": {"a": 7.296}, "sites": [["Tb", "4a", 0, 0, 0], ["Mg", "4b", 0.5, 0.5, 0.5], ["Mg", "8c", 0.25, 0.25, 0.25]]}}, "values": {"formation_energy_eV_per_atom": -0.102, "energy_above_hull_meV_per_atom": 0, "band_gap_eV": 0.0, "states_at_fermi_level_per_eV_per_atom": 0.45, "unenhanced_sommerfeld_coefficient_mJ_per_K2_per_mol_of_atoms": 1.06, "density_g_per_cm3": 3.95, "volume_Å3_per_atom": 24.36, "magnetic_order_without_4f_moments": "none", "dimensions_of_bonding": 3, "is_polar": false, "nearest_neighbours_Å": {"Mg–Mg": 3.16, "Tb–Mg": 3.16}, "neighbours": {"Tb": "14 Mg (8 at 3.16 and 6 at 3.65 Å)", "Mg1": "8 Mg at 3.16 Å and 6 Tb at 3.65 Å", "Mg2": "4 Tb at 3.16 Å and 10 Mg (4 at 3.16 and 6 at 3.65 Å)"}, "lowest_mixture_of_other_formulas": [{"formula": "TbMg2", "space_group": "Fd-3m", "share_of_atoms": 0.629, "formation_energy_eV_per_atom": -0.098, "structure_is_by_analogy": true}, {"formula": "Tb5Mg41", "space_group": "I4/m", "share_of_atoms": 0.371, "formation_energy_eV_per_atom": -0.043, "structure_is_by_analogy": true}], "energy_above_that_mixture_meV_per_atom": -24}, "measured": ["Measured at an unlisted temperature: a = 7.296 Å (Will et al., Journal of Magnetism and Magnetic Materials 6, 131, 1977; COD 1532744). The relaxed volume is 0.3% larger.", "The measured magnetic order is antiferromagnetic, in a type-II face-centred cubic pattern (quoted by Galera et al., Journal of Physics F: Metal Physics, 1982). The calculation holds the 4f electrons of Tb in the core, and so leaves out their moments.", "A real order can be non-collinear, or repeat over a longer distance than any of the few arrangements that are calculated.", "Measured: volume 24.27 Å³/atom (diffraction)."], "notes_on_the_results": {"notes": ["The formation energy is relative to hcp Tb (with weak ferromagnetic 5d moments in r²SCAN; another order or stacking of that metal may lie slightly lower) and hcp Mg.", "The TbMg₂ in the mixture lies 2 meV per atom below a measured form, which is in space group P6_3/mmc (COD 1522220).", "Only estimates put some other structures of this formula higher, so one may still be lower. They rest partly on a stored DFT result in VASP's r²SCAN, shifted by a fit to the scale of our DFT code's r²SCAN, and partly on a structure that a learned potential relaxed, and DFT didn't. The nearest are in space groups P6_3/mmc and Pm-3m, and are estimated to lie about 20 and 45 meV per atom higher.", "The relaxed crystal is itself among the listed phases, one from the Materials Project, and the Materials Project or the COD lists a sample in its space group.", "Formation energies here have false steps from one lanthanide to the next. The energy above the hull mostly cancels these steps. These calculations overstate the lanthanides' contraction. In our r²SCAN tests against measured cells, insulators' volumes were typically 2% too large with Pr or Nd and 1 to 2% too small with Dy to Tm, against 0.5% too large with Y, La or Lu.", "No lower state came from starting with parallel or opposed spins."]}, "run_times": {"relaxation_and_ground_state": ["The learned potential PET-OMat, first guess at the structure, which DFT may not use (4 atoms): 10 s on 4 vCPUs (AMD EPYC).", "Our DFT code, r²SCAN single point, 8 runs: from 4 s (4 atoms, 5×5×5 k-mesh, spin-polarised) to 10 s (8 atoms, 256 k-points, spin-polarised, light settings) on 4 vCPUs (AMD EPYC), summing to 44 s.", "Our DFT code, r²SCAN relaxation, 2 runs (4 atoms): 5 s (7×7×7 k-mesh, 4 steps) and 11 s (13×13×13 k-mesh, 5 steps) on 4 vCPUs (AMD EPYC).", "Our DFT code, r²SCAN single point with band energies (4 atoms, 8×8×8 k-mesh, bands at 96 k-points): 8 s on 4 vCPUs (AMD EPYC).", "Together these used 5.2 vCPU-minutes."]}}